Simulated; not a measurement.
{"formula": "Li3NbO4", "space_group": "P2/c", "property": "point defect", "of": {"defect": "Cl on O's site", "site": ["O", "4g", 0.257, 0.136, 0.0172]}, "method": {"name": "HSE06 supercell at one k-point, with the atoms held where r²SCAN left them after a search in PBEsol, and corrected for its size", "program": "VASP 6.6.1, with our DFT code for the band gap and the permittivities, and pydefect 0.10.1 for the correction"}, "notes": ["VASP then ran HSE06 on six of the defect's structures and on the perfect cell, with the atoms held. Those are the states that were stable in r²SCAN or might become so, and the hybrid hasn't tested any other charge. The valence-band top is the perfect cell's highest level, moved by r²SCAN's step from its k-point to the true top, and the gap of 5.5 eV is HSE06's by our DFT code.", "A charge more negative than −1 would be unusual for this defect, and isn't counted. Its last electrons may be trapped on the host's atoms beside it.", "Only the nearest neighbours are listed, so longer bonds may be left out.", "In such a compound of Nb, HSE06's gap may be too wide as well as too narrow, and the levels' depths err with it.", "The remaining notes are on the crystal's structure and ground state.", "In a wide-gap oxide of Ti, V, Nb, Ta, Mo or W, the gap in r²SCAN is typically 0 to 15% below the measured edge of absorption, by our tests."], "caution": "Some of these results are doubtful; see the notes after them.", "structure": {"cell": {"a": 5.11, "b": 6.009, "c": 5.109, "beta": 108.78}, "sites": [["Li", "2e", 0, 0.0884, 0.25], ["Li", "2e", 0, 0.6283, 0.25], ["Li", "2f", 0.5, 0.8713, 0.25], ["Nb", "2f", 0.5, 0.3416, 0.25], ["O", "4g", 0.257, 0.136, 0.0172], ["O", "4g", 0.2749, 0.3901, 0.4976]], "relaxed_in": "r²SCAN", "starting_structure": "a calculated one from the Open Quantum Materials Database"}, "values": {"host_band_gap_eV": 5.48, "stable_charges": [1, -1], "further_charges_may_be_stable": true, "transition_levels": [{"charges": "+1/-1", "above_valence_band_eV": 4.12, "below_conduction_band_eV": 1.36}]}, "ground_state": {"method": "r²SCAN", "program": "our DFT code", "energy_above_hull_meV_per_atom": 6, "magnetic_order": "none"}, "notes_on_the_results": {"notes": ["Charges from +1 to −3 were calculated, in a supercell of 96 atoms whose images lie 9.8 Å apart. There, at one mean-value k-point, away from Γ, VASP relaxed 20 defect structures with PBEsol, and then, with r²SCAN, the best at each charge that the defect held. A relaxation stops, often at its first step in the second functional, once it is predicted to gain under 4 meV more in the first or 8 meV in the second, and that gain is counted. One that runs out of steps may have up to 50 meV left. The size correction (after Kumagai and Oba) uses a static permittivity of 15 to 29 by axis. Of two sites it is on the one that is lowest at a charge of +1, by 0.22 eV in PBEsol. Its other charges were started only there, and on another site its levels may differ.", "The study in r²SCAN has these doubts. At a charge of −3, but for the move of the conduction-band bottom to HSE06's, electrons are bound hardly more deeply than in the perfect crystal, if at all, and may lie on the host. So that charge isn't counted. By this method an electron also traps itself in the perfect crystal, by 0.81 eV, so no more than the rest of its depth binds it to the defect. Whether a charge more negative than −1 is stable isn't known, since that turns on an energy that this method can't give. The hybrid ran only on its structures, so a level beside a charge of −3 isn't settled here either.", "As the Fermi level rises through the gap, the defect's charge seems to go from +1 to −1, then −3. (+1/−1) lies 4.12 eV above the valence-band top and 1.36 eV below the conduction-band bottom. It takes more than one electron at once, but there the charge 0 lies 0.03 eV higher, so near that a negative U isn't shown. (−1/−3) isn't settled, and came out 4.66 eV above the valence-band top and 0.82 eV below the conduction-band bottom. It takes more than one electron at once (negative U), and there the charge −2 lies 0.10 eV higher.", "Counting from the valence-band top, the study from r²SCAN's energies, in the same gap, has (+1/0) at 4.04 eV; (0/−1) unsettled at 4.31 eV; (−1/−3) at 4.71 eV. That study's energy at a charge of 0 isn't plain r²SCAN's, whose self-interaction tends to spread a carrier. The trapped electron's energy is taken from its orbital, as calculated in the same structure without that carrier. Not all of that study's levels are settled.", "At a charge of +1, it has 5 Li at 2.24 to 2.32 Å and 1 Nb at 2.49 Å, where O had 1 Nb at 1.88 Å and 5 Li at 2.06 to 2.13 Å. At a charge of −1, it has 5 Li at 2.26 to 2.32 Å and 1 Nb at 2.50 Å, where O had 1 Nb at 1.88 Å and 5 Li at 2.06 to 2.13 Å. At a charge of −3, it has 5 Li at 2.26 to 2.33 Å and 1 Nb at 2.50 Å, where O had 1 Nb at 1.88 Å and 5 Li at 2.06 to 2.13 Å.", "With self-interaction taken out, the study in r²SCAN traps an electron 1.43 eV from the conduction-band bottom, at a charge of 0. Methods can differ by half an eV or more on such a carrier, even on one structure.", "The remaining notes are on the crystal's structure and ground state.", "The crystal lies 6 meV per atom above another structure of this formula, a measured one (COD 2009724) in space group I-43m."], "on_the_method": {"known_error": "Twenty donors' levels were 0.13 eV from measured ones on average, but the eight deeper than 0.1 eV were 0.3 off and the worst 1.2."}}, "run_times": {"this_property": ["Our DFT code, r²SCAN single point (16 atoms, 60 k-points): 5 s on 4 vCPUs (Intel Xeon).", "Our DFT code, HSE06 single point with band energies (16 atoms, 45 k-points, bands at 6 k-points): 29 s on 16 vCPUs (AMD EPYC).", "Our DFT code, r²SCAN single point with band energies (16 atoms, 144 k-points, bands at 4 k-points): 9 s on 4 vCPUs (Intel Xeon).", "Our DFT code, r²SCAN DFPT Γ-point phonons, permittivity and Born charges with their ground state (16 atoms, 60 k-points, further k-points of its own for the field's response): 24 s on 16 vCPUs (AMD EPYC).", "pydefect, finite-size charge corrections, 28 runs: 2 to 5 s each on 4 vCPUs, summing to 79 s.", "Its runs, timed or not, include those on the perfect crystal, and the semilocal search for the defect's structures."]}}